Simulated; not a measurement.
{"formula": "C12H9ClFNO3", "space_group": "P-1", "property": "band gap", "method": {"name": "HSE06, without phonons or spin–orbit coupling, but for the values that name the coupling", "program": "dft", "known_error": ""}, "notes": ["Coordinates of k are in the reciprocal axes of the conventional cell."], "values": {"band_gap_eV": 3.48, "gap_type": "indirect", "valence_top_at": "zone-boundary point k = (0.5, 0, 0)", "conduction_bottom_at": "zone-boundary point k = (0, 0.5, 0)", "least_direct_gap_eV": 3.62, "least_direct_gap_at": "zone-boundary point k = (0, 0.5, 0)", "band_gap_with_spin_orbit_eV": 3.48}, "structure": {"cell": {"a": 6.921, "b": 8.728, "c": 9.313, "alpha": 70.31, "beta": 77.01, "gamma": 82.69}, "sites": [["C", "2i", 0.1298, 0.1492, 0.315], ["C", "2i", 0.1572, 0.2082, 0.0369], ["C", "2i", 0.1743, 0.2303, 0.7636], ["C", "2i", 0.1956, 0.3019, 0.8823], ["C", "2i", 0.2168, 0.4211, 0.1223], ["C", "2i", 0.2457, 0.4676, 0.8394], ["C", "2i", 0.226, 0.4795, 0.2432], ["C", "2i", 0.2556, 0.5248, 0.9669], ["C", "2i", 0.2783, 0.6372, 0.2081], ["C", "2i", 0.3046, 0.6853, 0.9343], ["C", "2i", 0.3189, 0.0886, 0.3792], ["C", "2i", 0.3186, 0.7391, 0.0535], ["H", "2i", 0.025, 0.2125, 0.3858], ["H", "2i", 0.0553, 0.0482, 0.3112], ["H", "2i", 0.1123, 0.0846, 0.0701], ["H", "2i", 0.1953, 0.4047, 0.3638], ["H", "2i", 0.2468, 0.4382, 0.6215], ["H", "2i", 0.2811, 0.0011, 0.4956], ["H", "2i", 0.3317, 0.7653, 0.8152], ["H", "2i", 0.3921, 0.1865, 0.3903], ["H", "2i", 0.4227, 0.0276, 0.306], ["O", "2i", 0.1256, 0.0916, 0.7942], ["O", "2i", 0.2101, 0.3302, 0.618], ["O", "2i", 0.2783, 0.5607, 0.7009], ["N", "2i", 0.1679, 0.2619, 0.1534], ["Cl", "2i", 0.2979, 0.7094, 0.3534], ["F", "2i", 0.3736, 0.8894, 0.0239]], "relaxed_in": "r²SCAN+rVV10", "starting_structure": "a measured one from the Crystallography Open Database"}, "ground_state": {"method": "r²SCAN+rVV10", "program": "dft", "energy_above_hull_meV_per_atom": 247, "band_gap_eV": 2.78, "magnetic_order": "none"}, "notes_on_the_results": {"notes": ["Spin–orbit coupling doesn't change the gap in r²SCAN on this structure, and so is taken not to change HSE06's.", "The remaining notes are on the crystal's structure and ground state.", "Its volume ends 8% smaller than in the measured structure from which it began. The calculation leaves out thermal and zero-point expansion."]}, "run_times": {"this_property": ["HSE06 single point with band energies (54 atoms, 24 k-points, bands at 4 k-points): 49 s on 32 vCPUs (Intel Xeon).", "r²SCAN single point, 2 runs (54 atoms): 11 s (24 k-points) and 18 s (96 k-points) on 16 vCPUs.", "r²SCAN single point with band energies, 2 runs (54 atoms, 24 k-points): 14 s (bands at 37 k-points) and 21 s (bands at 85 k-points) on 16 vCPUs (AMD EPYC).", "r²SCAN+SOC single point with band energies (54 atoms, 24 k-points, with a search for the band edges over many further k-points): 27 s on 16 vCPUs (AMD EPYC).", "Together these used 50 vCPU-minutes.", "Of these, the runs added for a study of the band edges with spin–orbit coupling (methods run: r²SCAN, r²SCAN+SOC) used 24 vCPU-minutes.", "A calculation may also rest on runs that weren't added for it."]}}